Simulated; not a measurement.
{"formula": "TiCo2", "space_group": "Fd-3m", "property": "optical response and colour of a metal", "method": {"name": "r²SCAN", "program": "dft", "known_error": "In our tests on 21 metals, its reflectance near 633 nm missed the measured one by 4 percentage points in the median, but by 19 to 28 in copper, TiN and AuAl₂, and in an earlier test by 38 in VN."}, "notes": ["The spectrum is that of independent particles, without local fields or spin–orbit coupling. The free electrons' damping isn't calculated, but taken as 0.1 eV. The transitions between bands are smeared by 0.1 eV, and their lifetimes, which would smooth peaks and dips, are left out.", "A reflectance is a flat surface's at normal incidence, and the colour is that of its mirror reflection in daylight. They and ε are means over polarisations. The film is free-standing and has that mean ε, and the sunlight is AM1.5G. The sphere is far smaller than the wavelength, and a value for a range is a mean over photon energy. The dip is the lowest clear local minimum from 390 to 750 nm, and its place is only rough.", "These are the figures of the magnetic order that is given, and can change much with that order. The plasma energy and colour can be far off if the moments are false.", "The lowest plasmon is taken as the first energy at which ε₁ rises through zero with an ε₂ under 2, or under 5 if that zero is sharp. The strongest peak of energy loss can lie far higher. Over 8 eV ε₁ often grazes zero, so the plasmon can be many eV wide, and another zero could have counted. Its energy hasn't been tested against measurement.", "The remaining notes are on the crystal's structure and ground state.", "r²SCAN puts the magnetic metals Cr, Fe and Co too low in energy beside many of their compounds, so one that has been made can seem unstable, most of all where that element is among its competing phases.", "r²SCAN can give a metal moments that are too large, or that the real one lacks, and can choose the wrong order."], "values": {"unscreened_plasma_energy_of_free_electrons_eV": 3.36, "lowest_plasmon_eV": 9.81, "interband_onset_eV": null, "reflectance_percent": {"450 nm": 57, "550 nm": 52, "633 nm": 63, "650 nm": 64}, "permittivity_at_633_nm": {"ε1": -7.6, "ε2": 25}, "dip_in_reflectance": {"wavelength_nm": 550, "reflectance_percent": 52}, "interband_ε2": {"0.5 eV": 86, "0.75 eV": 74, "1 eV": 67, "1.25 eV": 47, "1.5 eV": 33, "2 eV": 23, "3 eV": 24, "5 eV": 8.0}, "plasmonic_quality_−ε1/ε2_at_633_nm": 0.3, "colour_CIELAB": {"L*": 79, "a*": 5, "b*": -2, "C*": 6}, "sunlight_absorbed_by_an_opaque_piece_percent": 36, "daylight_through_a_10_nm_film_percent": 20, "absorption_of_a_small_sphere_in_water_um2_per_um3": {"400 to 700 nm": 11, "700 to 1350 nm": 3.6}, "mean_interband_ε2_from_800_to_2500_nm": 60}, "structure": {"origin_choice": 2, "cell": {"a": 6.687}, "sites": [["Ti", "8a", 0.125, 0.125, 0.125], ["Co", "16d", 0.5, 0.5, 0.5]], "relaxed_in": "r²SCAN", "starting_structure": "a measured one from the Crystallography Open Database"}, "ground_state": {"method": "r²SCAN", "program": "dft", "energy_above_hull_meV_per_atom": 48, "magnetic_order": "ferrimagnetic"}, "notes_on_the_results": {"notes": ["The mean ε₁ first rises through zero at 0.52 eV, but with an ε₂ of 92 that is too damped to count as a plasmon. The lowest zero that is sharp, or has little loss, is the plasmon at 9.81 eV.", "Up to 8 eV, the mean ε₂ of the transitions between bands has a local peak of 26 at 2.5 eV. It is already over 1 at 0.3 eV, the lowest energy that is looked at, so no onset is given. A clear window, in which it stays under 1 just above the plasmon, is looked for only where the plasmon lies under 5 eV.", "Between 0.5 and 5 eV, a small sphere of it in water absorbs with its most prominent peak at 2.13 eV, where its cross-section for each volume is 12 μm² per μm³ and ε is −2.0 + 19i. By 5 eV that cross-section has risen further, to 63. The sphere's plasmon needs ε₁ near −3.5 and a small ε₂."]}, "run_times": {"this_property": ["r²SCAN single point with independent-particle optics (6 atoms, 11×11×11 k-mesh, 55 empty bands, spin-polarised): 8.5 min on 4 vCPUs (Intel Xeon)."]}}